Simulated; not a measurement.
{"formula": "K2ZrO3", "space_group": "Pnma", "property": "electric field gradients and quadrupole couplings", "method": {"name": "r²SCAN", "program": "dft", "known_error": "In our tests on 74 crystals, 83 quadrupole couplings of various elements lay typically 10% from the measured ones, and within 25% four times in five, though small ones can be far off."}, "notes": ["The gradients are for atoms at rest. Vzz is the tensor's principal value of largest size. A coupling is the size of eQVzz/h, for the isotope's tabulated quadrupole moment Q (Stone, IAEA, INDC(NDS)-0833, 2021). A site's number counts its element's sites in the structure's order.", "The remaining notes are on the crystal's structure and ground state.", "The gap in r²SCAN is typically 20 to 30% too narrow, by our tests."], "caution": "Some of these results are doubtful; see the notes after them.", "values": {"sites": {"K": {"Vzz_1e21_V_per_m2": 1.5, "asymmetry": 0.43, "Vzz_axis": "at 65° to its shortest bond (to O)", "isotope": "39K", "quadrupole_coupling_size_MHz": 2.19, "highest_NQR_line_MHz": 1.13}, "Zr": {"Vzz_1e21_V_per_m2": 7.82, "asymmetry": 0.92, "isotope": "91Zr", "quadrupole_coupling_size_MHz": 33.3, "highest_NQR_line_MHz": 8.92}, "O1": {"Vzz_1e21_V_per_m2": -2.04, "asymmetry": 0.39, "isotope": "17O", "quadrupole_coupling_size_MHz": 1.26, "highest_NQR_line_MHz": 0.368}, "O2": {"Vzz_1e21_V_per_m2": 0.92, "asymmetry": 0.13, "isotope": "17O", "quadrupole_coupling_size_MHz": 0.568, "highest_NQR_line_MHz": 0.17}}}, "structure": {"cell": {"a": 5.882, "b": 10.449, "c": 6.955}, "sites": [["K", "8d", 0.2337, 0.0857, 0.1135], ["Zr", "4c", 0.2774, 0.25, 0.6585], ["O", "4c", 0.3419, 0.25, 0.3899], ["O", "8d", 0.0149, 0.1214, 0.7293]], "relaxed_in": "r²SCAN", "starting_structure": "a measured one from the Crystallography Open Database"}, "ground_state": {"method": "r²SCAN", "program": "dft", "energy_above_hull_meV_per_atom": 0, "magnetic_order": "none"}, "notes_on_the_results": {"notes": ["Where the asymmetry is near 1, Vzz's sign and axis say little."]}, "run_times": {"this_property": ["r²SCAN single point with electric field gradients (24 atoms, 90 k-points): 8 s on 16 vCPUs (AMD EPYC)."]}}